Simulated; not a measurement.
{"title": "On fluorinated rutile SnO₂(110), with 9.3 F per nm², one Sn atom takes 1 CF₃COO in exchange for the surface's halide", "sort": "ligand exchange", "process": "A model of a step in thermal atomic layer etching. Materials and reagents are varied systematically, so this pair needn't be a known or workable etch.", "surface": "fluorinated rutile SnO₂(110), with 9.3 F per nm². The reacting atom is one of the top Sn atoms, chosen for its bonds to F. It starts with 5 O and 1 F as neighbours, of which 1 F is terminal.", "notation": "Each energy is that of its equation's right side less the left, so it's negative where energy is released. What isn't in square brackets is a gas.", "series": [{"series": "On fluorides and fluorinated surfaces, a metal atom takes 1 CF₃COO in exchange for the surface's halide", "what_changes": "the surface", "here": "fluorinated rutile SnO₂(110), with 9.3 F per nm²"}, {"series": "On fluorinated rutile SnO₂(110), with 9.3 F per nm², one Sn atom takes 1 of an anionic ligand in exchange for the surface's halide", "what_changes": "the ligand", "here": "CF₃COO"}, {"series": "On fluorinated rutile SnO₂(110), with 9.3 F per nm², one Sn atom takes one CF₃COO after another", "what_changes": "their number", "here": 1}], "method": {"slab": "The slab was cut from the bulk crystal, with 4 trilayers, of which the lowest 2 are held. Some of the top layer's O were each exchanged for two F, at places that were sought with the learned potential PET-MAD and ranked in r²SCAN+rVV10. Its back has the same ending, which is held too. For this record DFT relaxed all but the 78 held atoms of the slab's 156 (Sn₄₈O₈₄F₂₄), in a periodic cell of 11.71 by 11.71 Å at 70° (1.29 nm²) that is 35 Å high.", "dft": "Plane-wave PAW DFT in our DFT code, with a cutoff of 570 eV (around which the plane waves fade out), the Γ point alone, Gaussian smearing of 0.02 eV and a dipole correction. Each gas is one molecule in a box, at the same cutoff. Structures were converged on r²SCAN+rVV10's own forces, to 0.03 eV/Å unless a doubt says otherwise, by our optimiser, in which a learned potential only chooses the next point. Each energy is then a single point with a search for lower electronic states, magnetic ones included. The values in HSE06-D3(BJ), rev-vdW-DF2, RPBE and ωB97M-V are such single points on r²SCAN+rVV10's structures, and not those methods' own minima or saddles. RPBE has no dispersion term, so can put a state that dispersion binds, as it does a large adsorbed molecule, far too high.", "search": "Each changed surface was searched with the potential PET-MAD-S 1.6, learned from r²SCAN without spin, with D3(BJ) added, in 144 to 768 relaxations from random starts, short hot dynamics, ligands placed anew and hops of anions. Only forms in which every ligand is whole and bonded to the reacting atom, and no other metal atom has moved by over 1.6 Å, were counted. Those counts include a deeper search, from new starts and with more moves of anions, for the surface without its Sn atom and 4 F. The vacancy was also searched without the limit on moves, which gained 0.1 eV at most. Molecules' shapes and spins were searched with the learned potential OrbMol-v2. DFT relaxed the lowest one or few of each, and its own lowest is given. A lower form may exist."}, "known_errors": ["This sort missed our check against the temperatures at which chlorosilanes and TiCl₄ begin to etch fluoride powders, which tests only an order. Over 17 cases, the energy of an atom's whole removal from one flat face in r²SCAN+rVV10 put 28 of 38 like pairs (74%) in the measured order, where the mark was 75% and chance gives 50%. Those cases rest on seven slabs, and no other ligand or sort of surface was tested.", "A search with twice the effort and another seed led DFT to a form of one of the changed surfaces over 0.1 eV lower in 11 of 46 repeated cases (by up to 1.33 eV). Those repeats were made without any deeper search. On halides, slabs with 1.5 to 2.1 times the atoms changed 12 cases' energies by 0.076 eV on average (2.1% of their mean size), and by at most 0.22. VASP, on the same structures and where it found the same total moments, changed 26 cases' energies by 0.035 eV on average (1.3% of their mean size), and by at most 0.18. A finer k-mesh changed 24 cases' energies by 0.007 eV on average (0.2% of their mean size), and by at most 0.08.", "With two or more ligands on the atom, one search alone can miss a far lower form. ", "Molecules and crystals passed our check of the changes between like cases, against measured or tabulated enthalpies, which include the vibrations that these energies lack. r²SCAN+rVV10's mean errors, with their shares of the enthalpies' mean size, were 0.17 eV (5%) for 19 sublimations of halides, 0.10 eV (9%) for 13 gaseous dimers and adducts, 0.31 eV (33%) for 9 gas reactions that each exchange two to four F for Cl (half of it from InF₃ alone) and 0.33 eV (35%) for 4 reactions that form gaseous acetylacetonates. In the first two groups its values mostly lie above the enthalpies. On r²SCAN+rVV10's structures the four shares were 4, 8, 50 and 52% in HSE06-D3(BJ); 11, 10, 39 and 46% in rev-vdW-DF2; 43, 42, 41 and 53% in RPBE; 4, 5, 35 and 24% in ωB97M-V.", "Energies are electronic ones, extrapolated to no smearing, with no zero-point, thermal or entropy terms and no spin–orbit coupling. They hold for this slab and coverage, and the slab's size wasn't varied for this case.", "These are differences between minima. No barrier was calculated, nor any decomposition of the ligands, and each gas is the one written molecule, though some would condense or form larger ones."], "doubts": ["Binding on this face changes with the number of layers. On the bare slab, split water is bound about 0.1 eV (6%) more weakly than with five or six."], "values": [{"quantity": "energy to take up the last ligand from its acid", "definition": "[the starting surface] + CF₃COOH → [the surface with 1 CF₃COO on its Sn atom and 1 F fewer] + HF", "eV": {"r²SCAN+rVV10": 0.09, "HSE06-D3(BJ)": 0.08, "rev-vdW-DF2": 0.11, "RPBE": 0.54}, "agreement": "The 3 methods with dispersion agree on the sign, and span 0.03 eV. RPBE, without dispersion, has the same sign as r²SCAN+rVV10."}, {"quantity": "energy for the atom to leave with its ligands", "definition": "[the surface with 1 CF₃COO on its Sn atom and 1 F fewer] → [the surface without its Sn atom and 4 F] + SnF₃(CF₃COO)", "eV": {"r²SCAN+rVV10": 5.78, "HSE06-D3(BJ)": 5.64, "rev-vdW-DF2": 4.55, "RPBE": 2.24}, "agreement": "The 3 methods with dispersion agree on the sign, and span 1.23 eV, or 21% of r²SCAN+rVV10's value. RPBE, without dispersion, has the same sign as r²SCAN+rVV10."}, {"quantity": "energy for the atom to leave as its plain halide", "definition": "[the starting surface] → [the surface without its Sn atom and 4 F] + SnF₄", "eV": {"r²SCAN+rVV10": 5.96, "HSE06-D3(BJ)": 5.73, "rev-vdW-DF2": 4.69, "RPBE": 2.67, "ωB97M-V": 5.98}, "agreement": "The 4 methods with dispersion agree on the sign, and span 1.29 eV, or 22% of r²SCAN+rVV10's value. RPBE, without dispersion, has the same sign as r²SCAN+rVV10."}, {"quantity": "energy of the whole removal from this site", "definition": "[the starting surface] + CF₃COOH → [the surface without its Sn atom and 4 F] + SnF₃(CF₃COO) + HF", "eV": {"r²SCAN+rVV10": 5.87, "HSE06-D3(BJ)": 5.72, "rev-vdW-DF2": 4.66, "RPBE": 2.78, "ωB97M-V": 5.97}, "agreement": "The 4 methods with dispersion agree on the sign, and span 1.31 eV, or 22% of r²SCAN+rVV10's value. RPBE, without dispersion, has the same sign as r²SCAN+rVV10."}], "states": {"about": "All of these are r²SCAN+rVV10's, unless a key names another method. An atom's number is its place in the cell, and a bonded neighbour is any atom within about 1.3 times the sum of the covalent radii. A slab's gap and edges are those of the whole thin slab at its k-points, surface states and underside included, so they aren't the material's own. Where a molecule has no bound empty level, its LUMO is a state of its box. The dipole is the whole cell's, and is positive where its positive end is on top. Numbers differ from state to state. Positions are those of the reacting atom, its ligands and their bonded neighbours, or of the atoms around a vacancy, with the vacuum along +z.", "each": [{"state": "the starting surface", "formula": "Sn₄₈O₈₄F₂₄", "bonded_neighbours_Å": {"Sn139": "F151 1.90, O109 2.09, O123 2.09, O131 2.09, O127 2.09, O121 2.09"}, "bonds_that_tie_it_to_the_surface_Å": {"Sn139": [2.09, 2.09, 2.09, 2.09, 2.09]}, "bader_charges_e": {"Sn139": 2.65}, "gap_eV": {"r²SCAN+rVV10": 2.17, "HSE06-D3(BJ)": 3.29}, "band_edges_from_the_vacuum_eV": {"r²SCAN+rVV10": {"highest_filled": -9.93, "lowest_empty": -7.76}, "HSE06-D3(BJ)": {"highest_filled": -10.93, "lowest_empty": -7.64}}, "dipole_e_Å": -0.01, "positions_Å": "O109 7.16 0.92 16.07; O121 9.24 0.74 18.04; O123 6.62 -1.09 18.04; O127 5.08 1.10 18.04; O131 7.70 2.94 18.04; Sn139 7.16 0.92 18.15; F151 7.16 0.92 20.05"}, {"state": "the surface with 1 CF₃COO on its Sn atom and 1 F fewer", "formula": "Sn₄₈C₂O₈₆F₂₆", "other_starts_relaxed_by_dft_lie_higher_by_eV": [0.0, 0.08], "bonded_neighbours_Å": {"Sn139": "O156 2.01, O127 2.08, O131 2.08, O109 2.09, O121 2.09, O123 2.09"}, "bonds_that_tie_it_to_the_surface_Å": {"Sn139": [2.08, 2.08, 2.09, 2.09, 2.09]}, "ligands'_bonds_to_metal_atoms_Å": ["CF₃COO: O156–Sn139 2.01"], "rise_from_its_starting_place_Å": 0.0, "bader_charges_e": {"Sn139": 2.61, "O156": -1.21, "O162": -1.18, "sum over the ligands": -0.64}, "gap_eV": {"r²SCAN+rVV10": 0.66, "HSE06-D3(BJ)": 1.56}, "band_edges_from_the_vacuum_eV": {"r²SCAN+rVV10": {"highest_filled": -8.46, "lowest_empty": -7.79}, "HSE06-D3(BJ)": {"highest_filled": -9.32, "lowest_empty": -7.76}}, "dipole_e_Å": -0.03, "positions_Å": "O109 7.16 0.93 16.07; O121 9.24 0.74 18.04; O123 6.62 -1.10 18.00; O127 5.09 1.09 18.04; O131 7.69 2.93 18.09; Sn139 7.16 0.91 18.15; O156 7.32 0.64 20.13; C157 6.41 0.98 21.01; C158 6.72 0.31 22.38; F159 7.83 0.86 22.90; F160 5.72 0.48 23.23; F161 6.94 -1.00 22.22; O162 5.46 1.70 20.86"}, {"state": "CF₃COOH", "formula": "C₂HO₂F₃", "bonded_neighbours_Å": {"H1": "O2 0.97"}, "bader_charges_e": {"H1": 0.61, "O8": -1.18}}, {"state": "HF", "formula": "HF", "bonded_neighbours_Å": {"H1": "F2 0.92"}, "bader_charges_e": {"H1": 0.72, "F2": -0.72}}, {"state": "the surface without its Sn atom and 4 F", "formula": "Sn₄₇O₈₄F₂₀", "other_starts_relaxed_by_dft_lie_higher_by_eV": [0.21, 0.46], "bonded_neighbours_Å": {"O109": "Sn85 1.97, Sn90 1.98", "O121": "Sn135 1.94, Sn143 1.95", "O131": "Sn136 1.94, Sn143 1.95", "O123": "Sn139 1.95, Sn133 1.95", "O127": "Sn139 1.95, Sn134 1.95", "Sn139": "O123 1.95, O127 1.95, O110 2.01, O126 2.16, O129 2.16", "Sn143": "O131 1.95, O121 1.95, O111 2.01, O122 2.11, O132 2.11", "Sn133": "O123 1.95, O128 2.04, O117 2.05, O115 2.06, F144 2.09, F149 2.15"}, "gap_eV": {"r²SCAN+rVV10": 1.68, "HSE06-D3(BJ)": 2.74}, "dipole_e_Å": 1.01, "positions_Å": "O109 7.17 0.92 16.01; O121 9.44 0.78 18.42; O123 6.51 -1.29 18.44; O127 4.86 1.07 18.44; O131 7.81 3.11 18.42; Sn133 7.75 -2.73 18.02; Sn139 4.66 -0.83 18.03; Sn143 9.67 2.67 18.02"}, {"state": "SnF₃(CF₃COO)", "formula": "SnC₂O₂F₆", "bonded_neighbours_Å": {"Sn1": "F4 1.89, F2 1.89, F3 1.89, O5 2.12, O11 2.24, C6 2.51"}, "bader_charges_e": {"Sn1": 2.66, "F2": -0.69, "F3": -0.69, "F4": -0.69, "O5": -1.18, "O11": -1.18}, "homo_lumo_gap_eV": {"r²SCAN+rVV10": 5.7, "HSE06-D3(BJ)": 6.97}, "positions_Å": "Sn1 10.62 8.25 8.45; F2 10.41 9.39 9.94; F3 11.78 6.91 9.11; F4 11.58 8.95 6.98; O5 9.05 6.89 8.03; C6 8.30 7.83 7.59; C7 6.90 7.44 7.09; F8 6.22 6.85 8.07; F9 6.23 8.51 6.69; F10 7.02 6.60 6.07; O11 8.70 9.01 7.58"}, {"state": "SnF₄", "formula": "SnF₄", "bonded_neighbours_Å": {"Sn1": "F5 1.88, F4 1.88, F2 1.88, F3 1.88"}, "bader_charges_e": {"Sn1": 2.72, "F5": -0.68}}]}, "run_times": ["r²SCAN+rVV10 relaxation in our DFT code, with the learned potential PET-MAD choosing the steps, 9 runs (151 to 162 atoms): 68 to 251 s each on 16 vCPUs (AMD EPYC, Intel Xeon).", "r²SCAN+rVV10 single point in our DFT code, with a search for lower electronic states, 9 runs (151 to 162 atoms): 98 to 334 s each on 16 vCPUs (AMD EPYC, Intel Xeon).", "search for low forms with the learned potential PET-MAD and D3(BJ), 5 runs (151 to 162 atoms): 1,591 to 5,797 s each on 16 vCPUs (AMD EPYC, Intel Xeon).", "search for low forms with the learned potential PET-MAD and D3(BJ) (156 atoms): 2,001 s on 32 vCPUs (Intel Xeon).", "rev-vdW-DF2 single point in our DFT code, with a search for lower electronic states, 4 runs (151 to 162 atoms): 67 to 197 s each on 16 vCPUs (AMD EPYC, Intel Xeon).", "RPBE single point in our DFT code, with a search for lower electronic states, 4 runs (151 to 162 atoms): 55 to 143 s each on 16 vCPUs (AMD EPYC, Intel Xeon).", "HSE06-D3(BJ) single point in our DFT code, with a search for lower electronic states (156 atoms): 15 s on one H200.", "ωB97M-V single point in our DFT code, with a search for lower electronic states (156 atoms): 35 s on one H200.", "HSE06-D3(BJ) single point in our DFT code, with a search for lower electronic states (162 atoms): 20 s on one H100.", "search for a molecule's low forms with the learned potential OrbMol-v2, 4 runs (2 to 11 atoms): 13 to 29 s each on 8 vCPUs (AMD EPYC, Intel Xeon).", "r²SCAN+rVV10 relaxation of a molecule in our DFT code, with the learned potential OrbMol-v2 choosing the steps, 4 runs (2 to 11 atoms): 12 to 65 s each on 16 vCPUs (AMD EPYC, Intel Xeon).", "r²SCAN+rVV10 single point of a molecule in our DFT code, with a search for lower electronic states, 3 runs (2 to 8 atoms): 32 to 38 s each on 8 vCPUs (AMD EPYC).", "rev-vdW-DF2 single point of a molecule in our DFT code, with a search for lower electronic states, 3 runs (2 to 8 atoms): 18 to 27 s each on 8 vCPUs (AMD EPYC).", "RPBE single point of a molecule in our DFT code, with a search for lower electronic states, 3 runs (2 to 8 atoms): 9 to 14 s each on 8 vCPUs (AMD EPYC).", "HSE06-D3(BJ) single point of a molecule in our DFT code, with a search for lower electronic states, 2 runs (5 to 8 atoms): 10 to 15 s each on one H200.", "ωB97M-V single point of a molecule in our DFT code, with a search for lower electronic states, 2 runs (5 to 8 atoms): 13 to 19 s each on one H200.", "HSE06-D3(BJ) single point of a molecule in our DFT code, with a search for lower electronic states (2 atoms): 19 s on 8 vCPUs (AMD EPYC).", "ωB97M-V single point of a molecule in our DFT code, with a search for lower electronic states (2 atoms): 66 s on 8 vCPUs (AMD EPYC).", "HSE06-D3(BJ) single point in our DFT code, with a search for lower electronic states, 2 runs (151 atoms): 732 to 964 s each on 16 vCPUs (AMD EPYC, Intel Xeon).", "ωB97M-V single point in our DFT code, with a search for lower electronic states, 2 runs (151 atoms): 1,204 to 1,850 s each on 16 vCPUs (AMD EPYC, Intel Xeon).", "r²SCAN+rVV10 single point of a molecule in our DFT code, with a search for lower electronic states (11 atoms): 62 s on 16 vCPUs (Intel Xeon Platinum 8375C).", "rev-vdW-DF2 single point of a molecule in our DFT code, with a search for lower electronic states (11 atoms): 34 s on 16 vCPUs (Intel Xeon 6975P-C).", "RPBE single point of a molecule in our DFT code, with a search for lower electronic states (11 atoms): 29 s on 16 vCPUs (Intel Xeon).", "HSE06-D3(BJ) single point of a molecule in our DFT code, with a search for lower electronic states (11 atoms): 9 s on one H100.", "ωB97M-V single point of a molecule in our DFT code, with a search for lower electronic states (11 atoms): 16 s on one H100."]}